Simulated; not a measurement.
{"material": "amorphous Sn₆₀Ga₂₁Al₁₉ oxide", "nominal_atomic_percent": {"Al": 6.79, "Ga": 7.5, "O": 64.29, "Sn": 21.43}, "how_its_cells_were_made": "The learned potential PET-MAD-S 1.6 cooled 6 melts of about 98 atoms (starting temperature 3100 to 3700 K) at 69 to 82 K/ps, with its pressure corrected to DFT's, to 45% of their starting temperature, and then to 300 K in a few ps. VASP, in r²SCAN+rVV10 without spin, then relaxed each glass's atoms and volume at 0 K. Springs kept the hot anions from pairing. So fast a quench leaves more disorder than a real glass has, and the composition may really crystallise or unmix.", "cell": "Number 5 of 6. One cell's values scatter about the glass's.", "atoms_in_the_cell": {"Al": 6, "Ga": 8, "O": 63, "Sn": 21}, "structure": {"method": "A learned potential's quench, last relaxed in r²SCAN+rVV10 by our DFT code.", "cubic_cell_side_angstrom": 10.593, "positions_angstrom": {"Al": [[9.82, 3.17, 0.49], [7.2, 10.35, 6.68], [1.22, 10.57, 5.67], [7.51, 7.64, 5.42], [8.22, 4.6, 6.59], [5.61, 4.57, 6.7]], "Ga": [[9.56, 9.77, 4.59], [4.86, 9.21, 4.66], [9.25, 1.96, 8.11], [5.16, 1.93, 8.32], [5.53, 6.98, 2.77], [7.72, 7.25, 8.08], [9.19, 6.14, 0.07], [3.14, 2.71, 6.1]], "O": [[2.36, 8.56, 1.3], [5.75, 0.32, 7.52], [6.26, 2.61, 2.26], [3.33, 4.15, 1.96], [3.82, 7.02, 3.46], [9.99, 5.62, 6.37], [0.3, 4.15, 1.73], [6.92, 4.05, 5.42], [2.37, 4.48, 5.65], [0.46, 6.23, 0.05], [8.55, 4.49, 0.78], [8.7, 2.63, 9.69], [1.71, 5.88, 3.24], [5.71, 4.8, 0.18], [5.36, 0.45, 4.36], [9.25, 8.03, 5.23], [8.44, 9.9, 10.37], [0.9, 9.4, 4.36], [3.94, 2.96, 4.34], [0.2, 8.94, 10.36], [4.69, 3.05, 6.98], [0.14, 1.02, 8.68], [4.78, 5.54, 8.04], [5.61, 5.18, 3.07], [9.21, 10.24, 2.84], [3.95, 7.75, 8.67], [2.73, 0.88, 5.65], [6.98, 3.93, 7.8], [1.6, 6.84, 8.02], [8.3, 5.72, 9.1], [6.48, 7.72, 9.34], [3.22, 3.34, 10.11], [10.55, 3.74, 4.29], [6.26, 7.98, 4.2], [1.65, 1.46, 3.09], [1.92, 7.27, 5.5], [4.14, 8.77, 6.34], [4.16, 1.13, 1.69], [5.9, 2.36, 9.93], [8.3, 7.52, 0.95], [4.96, 9.94, 10.16], [8.5, 0.33, 7.69], [3.03, 6.17, 10.54], [9.37, 3.23, 6.85], [7.43, 6.23, 6.52], [5.41, 7.53, 1.04], [3.43, 9.58, 3.53], [1.76, 1.01, 0.36], [7.76, 10.4, 5.0], [0.0, 7.6, 2.57], [7.06, 8.63, 6.83], [6.57, 9.88, 2.05], [8.28, 2.27, 3.78], [3.51, 1.07, 8.49], [8.45, 5.57, 3.51], [4.58, 5.64, 5.6], [9.45, 7.94, 8.15], [10.35, 0.89, 5.16], [0.58, 9.53, 7.01], [9.69, 1.8, 1.51], [0.61, 3.5, 9.94], [2.42, 9.53, 9.33], [1.66, 2.77, 7.35]], "Sn": [[3.47, 1.09, 3.64], [0.53, 3.99, 6.2], [4.71, 3.0, 0.93], [9.88, 9.81, 8.77], [7.19, 4.0, 3.45], [7.08, 0.74, 3.23], [0.22, 7.52, 6.6], [1.88, 4.61, 0.54], [7.27, 4.0, 9.77], [10.36, 1.91, 3.34], [9.61, 8.98, 1.38], [3.54, 4.96, 3.88], [2.01, 8.0, 3.35], [10.37, 5.51, 3.11], [3.16, 10.28, 0.6], [1.84, 2.0, 9.26], [4.94, 6.43, 9.88], [3.43, 6.77, 6.87], [4.18, 9.71, 8.22], [6.66, 9.01, 0.3], [1.78, 7.67, 9.95]]}}, "density": {"method": "The volume that VASP's r²SCAN+rVV10 gave after the learned potential's quench.", "known_error": "It was 4% from the measured density (root mean square) in 45 oxide glasses and dense films.", "g_per_cm3": 5.9}, "thermal_conductivity": {"method": "Calculated by the harmonic theory of Allen and Feldman, in r²SCAN+rVV10 without spin, by our plane-wave PAW DFT code. That relaxed the cell's atoms again at its volume, to 0.003 eV/Å, and found its force constants by perturbation theory, at 500 eV and Γ. They were interpolated to 4×4×4 wavevectors, with the long-ranged forces of the Born charges. A mode's diffusivity sums its couplings to the others by the heat flux, and we gave that sum's delta function a Gaussian's standard deviation of 1.2 meV, which is four spacings of the lower half of the modes. The modes have Bose–Einstein statistics, and the structure is frozen at every temperature. Anharmonicity, the long free paths of sound waves, any electrons' heat and a film's interfaces are left out.", "known_error": "It usually reads low, and it failed its check on films. For about 55 bulk oxide glasses at room temperature, it gave a median 0.8 of the measured value, and 0.65 to 1.1 for eight in ten. About a quarter of those were measured as diffusivities, which we multiplied by our own heat capacities. For 19 oxide and nitride films the median was 0.8 too, but that range was 0.5 to 1.6, and it predicted the changes between one laboratory's films no better than assuming none. In–Zn and In–Ga–Zn oxides read 0.45 to 0.75, and no oxide of Hf or Zr could be checked. Other temperatures are nearly unchecked, and the cold values can be much lower still, as Si₃N₄'s was at 100 K.", "at_300_k_w_per_m_k": 0.86, "along_x_y_and_z_at_300_k_w_per_m_k": [0.937, 0.825, 0.819], "by_temperature_w_per_m_k": {"100 K": 0.446, "150 K": 0.607, "200 K": 0.721, "250 K": 0.802, "300 K": 0.86, "400 K": 0.933, "500 K": 0.973, "600 K": 0.997}}, "dielectric_response": {"method": "Perturbation theory in r²SCAN+rVV10 by our DFT code, on a shifted 2×2×2 mesh, with the ions' part from the harmonic modes at Γ. One soft mode can dominate that part in a cell.", "known_error": "These weren't themselves checked against measurements. In 356 oxide cells both constants were a median 2% above those of a method in VASP, whose static constant erred by about 25% against measured oxides. That one was 1.6 to 1.8 times too high for five of nine films with much La or Zr, and only 0.4 to 0.6 of the four highest measured constants, those of Nb₂O₅, SrTa₂O₆, LaLuO₃ and a bismuth borate.", "electronic_dielectric_constant": 3.98, "static_dielectric_constant": 12.3, "mean_born_charges_e": {"Al": 2.96, "Ga": 2.97, "O": -2.02, "Sn": 4.09}}, "run_times": ["r²SCAN+rVV10 relaxation, perturbation theory with a field and Allen–Feldman sums in our DFT code (98 atoms): 614 s on 16 vCPUs (AMD EPYC)."]}